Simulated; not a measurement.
{"formula": "Ag2MgSiS4", "space_group": "I-42m", "property": "electric field gradients and quadrupole couplings", "method": {"name": "r²SCAN", "program": "dft", "known_error": "In our tests on 74 crystals, 83 quadrupole couplings of various elements lay typically 10% from the measured ones, and within 25% four times in five, though small ones can be far off."}, "notes": ["The gradients are for atoms at rest. Vzz is the tensor's principal value of largest size. A coupling is the size of eQVzz/h, for the isotope's tabulated quadrupole moment Q (Stone, IAEA, INDC(NDS)-0833, 2021).", "The remaining notes are on the crystal's structure and ground state.", "r²SCAN puts Cu's and Ag's filled d levels too high, so such a compound's gap is typically 0.6 to 1.1 eV too narrow, and can close."], "structure": {"cell": {"a": 5.467, "c": 11.603}, "sites": [["Ag", "4d", 0, 0.5, 0.25], ["Mg", "2a", 0, 0, 0], ["Si", "2b", 0, 0, 0.5], ["S", "8i", 0.2238, 0.2238, 0.3916]], "relaxed_in": "r²SCAN", "starting_structure": "a calculated one, made by putting other elements into a structure from the Materials Project or the Crystallography Open Database and relaxing it with the learned potential PET-OMat"}, "values": {"sites": {"Ag": {"Vzz_1e21_V_per_m2": -5.56, "asymmetry": 0.0}, "Mg": {"Vzz_1e21_V_per_m2": 1.56, "asymmetry": 0.0, "Vzz_axis": "along c", "isotope": "25Mg", "quadrupole_coupling_size_MHz": 7.49, "highest_NQR_line_MHz": 2.25}, "Si": {"Vzz_1e21_V_per_m2": 0.22, "asymmetry": 0.0}, "S": {"Vzz_1e21_V_per_m2": 10.9, "asymmetry": 0.18, "isotope": "33S", "quadrupole_coupling_size_MHz": 18.3, "highest_NQR_line_MHz": 9.2}}}, "ground_state": {"method": "r²SCAN", "program": "dft", "energy_above_hull_meV_per_atom": 29, "magnetic_order": "none"}, "run_times": {"this_property": ["r²SCAN single point with electric field gradients (8 atoms, 245 k-points): 7 s on 4 vCPUs (AMD EPYC)."]}}